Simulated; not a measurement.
{"formula": "VBO3", "space_group": "R-3c", "property": "electric field gradients and quadrupole couplings", "method": {"name": "r²SCAN+U (U = 1 eV on V)", "program": "dft", "known_error": "In our tests on 74 crystals, none a known magnet or with a U, 83 quadrupole couplings lay typically 10% from the measured ones, but small ones can be far off, and in four salts with nearly degenerate d orbitals Fe's Mössbauer splittings were mostly 1.6 to 3 times too large."}, "notes": ["The gradients are for atoms at rest. Vzz is the tensor's principal value of largest size. A coupling is the size of eQVzz/h, for the isotope's tabulated quadrupole moment Q (Stone, IAEA, INDC(NDS)-0833, 2021).", "The gradients are those of the magnetic state, whose order, uneven filling of the orbitals or slight distortion can give a site a gradient or an asymmetry that the structure's symmetry forbids. Where it makes a site's atoms differ, the largest is given. An NQR line leaves out the hyperfine field of that order, which would split it.", "The remaining notes are on the crystal's structure and ground state.", "The measured crystal that matches it was made under high pressure, and may be only metastable at normal pressure.", "In our tests on oxides, the gap in r²SCAN with a U missed measured ones by 0.5 eV on average, and was about as often too wide as too narrow.", "r²SCAN+U can choose the wrong magnetic order, or give one to a crystal that really has none."], "caution": "The crystal's structure or ground state is in some doubt; see the notes after the results.", "values": {"sites": {"V": {"Vzz_1e21_V_per_m2": 7.56, "asymmetry": 0.0, "isotope": "51V", "quadrupole_coupling_size_MHz": 9.51, "highest_NQR_line_MHz": 2.04}, "B": {"Vzz_1e21_V_per_m2": 2.86, "asymmetry": 0.0, "Vzz_axis": "along c", "isotope": "11B", "quadrupole_coupling_size_MHz": 2.81, "highest_NQR_line_MHz": 1.41}, "O": {"Vzz_1e21_V_per_m2": -6.57, "asymmetry": 0.51, "isotope": "17O", "quadrupole_coupling_size_MHz": 4.07, "highest_NQR_line_MHz": 1.17}}}, "structure": {"cell": {"a": 4.628, "c": 14.55}, "sites": [["V", "6b", 0, 0, 0], ["B", "6a", 0, 0, 0.25], ["O", "18e", 0.2976, 0, 0.25]], "relaxed_in": "r²SCAN+U (U = 1 eV on V)", "starting_structure": "a measured one from the Crystallography Open Database"}, "ground_state": {"method": "r²SCAN+U", "program": "dft", "energy_above_hull_meV_per_atom": 0, "magnetic_order": "ferromagnetic"}, "notes_on_the_results": {"notes": ["By Löwdin's projections, B's p orbital along the axis of Vzz holds 0.50 electrons, and the two across it 0.64 each on average. These counts move charge from anions to cations, so they compare only between sites with like neighbours, and to about 0.03 electron. So small an imbalance says little about the gradient.", "The remaining notes are on the crystal's structure and ground state.", "The electrons with a U may settle in several states, and this is the lowest that a search found in this cell."]}, "run_times": {"this_property": ["r²SCAN+U single point with electric field gradients (10 atoms, 8×8×8 k-mesh, spin-polarised): 11 s on 4 vCPUs (AMD EPYC).", "r²SCAN+U single point (10 atoms, 8×8×8 k-mesh, spin-polarised): 14 s on 4 vCPUs (AMD EPYC).", "Together these used 1.7 vCPU-minutes."]}}